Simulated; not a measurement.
{"material": "Ruddlesden–Popper Ba₄Hf₃O₁₀, as a (001) film at −2% biaxial strain", "wanted": "its permittivity, soft modes and gap, as a capacitor's dielectric", "series": ["Ruddlesden–Popper Baₙ₊₁HfₙO₃ₙ₊₁, as a (001) film at −2% biaxial strain: n changes", "Ruddlesden–Popper A₄Hf₃O₁₀, as a (001) film at −2% biaxial strain: A changes", "Ruddlesden–Popper Ba₄M₃O₁₀, as a (001) film at −2% biaxial strain: M changes", "Ruddlesden–Popper Ba₄Hf₃O₁₀, as a (001) film under biaxial strain: the strain changes"], "method": "Plane-wave PAW DFT in VASP 6.6.1 (a patched build, r10), at 0 K and without spin, in a neutral periodic cell, Ba₈Hf₆O₂₀. It has a cutoff of 600 eV, mostly the GW potentials, a correction for Pulay stress, and 16 k-points, moved a quarter of a step off Γ. The learned potential PET-MAD searched for distortions from 33 shaken starts, and PBEsol relaxed its lowest minimum. Each functional relaxed the atoms and the lattice itself, and went on downhill wherever a vibration at Γ was unstable, alone or with a strain, whose stiffness was taken from the learned potential. So only distortions with this cell's period were tried. The film is a bulk cell with no surfaces, which can stretch and shear out of its plane. Its strain is counted from the stress-free cell's lattice in the same functional, made tetragonal at its own volume, and is positive in tension. Force constants are by central differences: along all 99 directions in PBEsol, and along the soft and polar ones (20 in r²SCAN+rVV10 and 19 in the LDA) in the others, with PBEsol's between the rest. Optical permittivities and Born charges are by perturbation theory, which VASP doesn't have for meta-GGAs. So each permittivity that is labelled r²SCAN+rVV10 has that functional's structure and forces, but PBEsol's optical part and Born charges on that structure. For fields of 1 MV/cm, the atoms are relaxed at fixed strain under the field's forces on their zero-field Born charges, with the symmetry that the field leaves. Gaps are on a finer mesh through Γ. A hybrid's is for the r²SCAN+rVV10 structure, as PBEsol's gap there plus the hybrid's change from it on a coarse mesh. The dielectric-dependent hybrid is PBE0 with its share of exact exchange set to 1 over PBEsol's mean optical permittivity there.", "definitions": "Permittivities are relative and at fixed strain, for one domain with classical ions at 0 K, and have no part from moving walls, hopping defects or carriers. a, b and c are the conventional axes of the ideal Ruddlesden–Popper structure, as this cell deforms them. Where it shears them, values along a, b and c are along the three perpendicular directions that lie nearest to them. A mean is a third of the trace. A numerical range is for every force constant being 0.1 eV/Å² stiffer or softer, and a permittivity is given as over a value where a direction that carries a dipole is too flat to resolve. The permittivity between two fields is the change in electric displacement over the change in field, each applied to the relaxed cell. An axis's soft mode is the lowest transverse vibration that gives at least a tenth of the ions' permittivity along it, or else the one that gives most. Where several give about a tenth, a slight change in the forces can change which that is. Even with no strain, a film's plane can split equal vibrations, and so their share. A negative frequency is an imaginary one. A polar distortion is one that allows a polarisation which the ions on their ideal sites wouldn't, and may be only a dopant's off-centring. Shifts are from the nearest ideal sites, less the anions' mean shift. Their polarisation has no part from the electrons, and includes that of the atoms that move around a dopant or vacancy, which isn't ferroelectricity. Space groups hold within 0.012 Å, and coordinations are Hoppe's effective ones. A cell's framework is the bonds of the cations on Hf's sites, up to 1.3 times each one's mean length. The cell counts as its phase while it keeps most of the ideal framework's bonds, gains few others, and keeps roughly its shape, so it may be tilted, distorted, or rebuilt around a dopant.", "known_errors": ["Against measurements, where the first method is judged by marks that were set beforehand. In these checks alone, a cell with any polar distortion counts as having a 1/ε of 0, since none of the measured crystals is ferroelectric.", "1/ε of zirconates, hafnates, scandates and like perovskites at room temperature, in r²SCAN+rVV10, PBEsol and the LDA: 22 values are off by a mean 10%, 13% and 11%, or with signs −2.5%, −8% and −2.3% (mark 20%). That passes.", "1/ε between undoped oxides or their axes, in r²SCAN+rVV10, PBEsol and the LDA: 20 changes are off by 23%, 24% and 26% of their mean size (mark 50%); the sign is right in 20, 20 and 20 of 20 (mark 80%). That passes. Scored again afterwards, with each polar cell's own permittivity: 20 changes are off by 24%, 26% and 26% of their mean size; the sign is right in 20, 19 and 20 of 20.", "Anatase's soft mode under strain, with no measurement on strained rutile, in r²SCAN+rVV10, PBEsol and the LDA: 3 changes are off by 113%, 121% and 62% of their mean size (mark 50%); the sign is right in 3, 3 and 3 of 3 (mark 100%). That misses.", "The permittivity in a field has no check against measurements for such oxides.", "Undoped oxides' soft modes at room temperature, in r²SCAN+rVV10, PBEsol and the LDA: 11 values are off by a mean 17%, 27% and 15%, or with signs −14%, −27% and −9% (mark 15%). That misses.", "Lattice constants from rutile to RuO₂, IrO₂ and SnO₂, in r²SCAN+rVV10, PBEsol and the LDA: 6 changes are off by 10%, 17% and 16% of their mean size (mark 20%); the sign is right in 6, 6 and 6 of 6 (mark 100%). That passes.", "Undoped oxides' lattice constants at room temperature, in r²SCAN+rVV10, PBEsol and the LDA: 12 values are off by a mean 0.2%, 0.3% and 1.2%, or with signs −0.2%, −0.3% and −1.2% (mark 0.5%). That passes.", "Undoped oxides' optical permittivity, which for the first method is PBEsol's on its structure, in r²SCAN+rVV10, PBEsol and the LDA: 7 values are off by a mean 15%, 16% and 15%, or with signs 15%, 16% and 15% (mark 10%). That misses.", "Undoped oxides' gaps, mostly optical ones, in HSE06, the dielectric-dependent hybrid, r²SCAN+rVV10, PBEsol and the LDA: 18 values are off by a mean 8%, 6%, 29%, 42% and 40%, or with signs −2.6%, 3.0%, −29%, −42% and −40% (mark 10%); 11 changes are off by 38%, 20%, 38%, 48% and 43% of their mean size (mark 50%); the sign is right in 10, 11, 10, 9 and 10 of 11 (mark 80%). That passes.", "A ferroelectric cell's permittivity is that of one frozen domain. So a dopant or strain that makes it more polar can lower it here, and yet raise it at room temperature, by bringing the Curie point nearer. No such permittivity has a check against measurements.", "A finer k-mesh moved a soft mode's force constant by up to 0.1 eV/Å² in rutile, anatase and SrTiO₃, which is about 3% of a permittivity of 100, and 30% of one of 1,000. Equivalent axes can differ by as much. Four cases were repeated whole on finer meshes, which moved their gaps by under 1%.", "In the first 63 repeats in Quantum ESPRESSO, with other potentials, PBEsol's 1/ε differed by a median 3%. Soft crystals differed more: KTaO₃'s permittivity was about 330 here and 2,500 there, and BaO's 109 and 75.", "The learned potential slightly favours polar forms. Of the first 135 cells that were searched again from another seed, two ended lower, by 1 and 4 meV per formula unit. "], "static_permittivity_normal_to_the_film": {"r²SCAN+rVV10": 27.2, "PBEsol": 28.6, "LDA": 27.0}, "static_permittivity_along_a_b_c": {"r²SCAN+rVV10": [25.5, 25.5, 27.2], "PBEsol": [29.9, 29.9, 28.6], "LDA": [29.0, 29.0, 27.0]}, "mean_static_permittivity": {"r²SCAN+rVV10": 26.0, "PBEsol": 29.5, "LDA": 28.3}, "optical_permittivity_along_a_b_c": {"PBEsol on the r²SCAN+rVV10 structure": [4.61, 4.61, 4.61], "PBEsol": [4.6, 4.6, 4.63], "LDA": [4.61, 4.61, 4.66]}, "normal to the film": {"static_permittivity's_numerical_range": {"r²SCAN+rVV10": [26.7, 27.8], "PBEsol": [28.1, 29.3], "LDA": [26.5, 27.5]}, "permittivity_between_fields_of_±1_MV_per_cm": {"r²SCAN+rVV10": 27.2, "PBEsol": 28.7, "LDA": 27.0}, "polarisation_gained_in_each_field_uC_per_cm2": {"r²SCAN+rVV10": [2.32, 2.32], "PBEsol": [2.45, 2.45], "LDA": [2.3, 2.3]}, "energy_stored_in_each_field_J_per_cm3": {"r²SCAN+rVV10": [1.16, 1.16], "PBEsol": [1.23, 1.23], "LDA": [1.15, 1.15]}}, "soft_mode_along_a_b_c_per_cm": {"r²SCAN+rVV10": [122, 122, 135], "PBEsol": [118, 118, 132], "LDA": [207, 207, 140]}, "its_share_of_the_ions'_permittivity": {"r²SCAN+rVV10": [0.1, 0.1, 0.2], "PBEsol": [0.1, 0.1, 0.2], "LDA": [0.18, 0.18, 0.16]}, "the_cell's_lowest_and_highest_optical_vibration_per_cm": {"PBEsol": [51, 852]}, "gap_eV": {"r²SCAN+rVV10": 4.12, "PBEsol": 3.74, "LDA": 3.67, "HSE06": 5.23, "dielectric-dependent hybrid": 5.67}, "dielectric-dependent_hybrid's_share_of_exact_exchange": 0.217, "space_group": {"r²SCAN+rVV10": "Cmce", "PBEsol": "Cmce", "LDA": "Cmce"}, "a_b_c_A": {"r²SCAN+rVV10": [4.079, 4.079, 30.462], "PBEsol": [4.075, 4.075, 30.397], "LDA": [4.043, 4.043, 30.166]}, "angles_deg": {"r²SCAN+rVV10": [90.0, 90.0, 90.0], "PBEsol": [90.0, 90.0, 90.0], "LDA": [90.0, 90.0, 90.0]}, "volume_per_formula_unit_A3": {"r²SCAN+rVV10": 253.41, "PBEsol": 252.32, "LDA": 246.52}, "mean_polar_shift_of_Hf_along_a_b_c_A": {"r²SCAN+rVV10": [0.0, 0.0, 0.0], "PBEsol": [0.0, 0.0, 0.0], "LDA": [0.0, 0.0, 0.0]}, "mean_angle_at_the_anions_that_join_octahedra_deg": {"r²SCAN+rVV10": 174.9, "PBEsol": 171.3, "LDA": 170.4}, "as_a_film": {"normal_along_a_b_c": [0.0, 0.0, 1.0], "mean_stress_in_the_plane_GPa": {"r²SCAN+rVV10": -7.2, "PBEsol": -6.1, "LDA": -6.2}, "energy_over_the_stress-free_cell_meV_per_formula_unit": {"r²SCAN+rVV10": 234.9, "PBEsol": 203.1, "LDA": 203.9}}, "what_explains_them_in_r²SCAN+rVV10": {"by_element": {"Ba": {"mean_bond_A": 2.872, "shortest_bond_A": 2.671, "coordination": 10.2, "largest_shift_A": 0.07, "mean_PBEsol_born_charge_along_a_b_c_e": [2.69, 2.69, 2.86]}, "Hf": {"mean_bond_A": 2.063, "shortest_bond_A": 2.042, "coordination": 6.0, "largest_shift_A": 0.02, "mean_PBEsol_born_charge_along_a_b_c_e": [5.9, 5.9, 5.34]}, "O": {"largest_shift_A": 0.18, "mean_PBEsol_born_charge_along_a_b_c_e": [-2.85, -2.85, -2.75]}}, "framework's_bonds": {"ideal": 36, "lost": 0, "new": 0}, "valence_edge": {"over_the_mean_potential_at_the_oxygen_cores_eV": 121.58, "elements'_shares": {"O": 0.98}}, "conduction_edge": {"over_the_mean_potential_at_the_oxygen_cores_eV": 125.7, "elements'_shares": {"Ba": 0.84, "O": 0.16}}}, "changes": {"from": "Ruddlesden–Popper Ba₄Hf₃O₁₀, as a (001) film at 0% biaxial strain", "1000 over the static permittivity normal to the film": {"r²SCAN+rVV10": -6.4, "PBEsol": -2.9, "LDA": -1.9, "methods_agree_on_the_sign": "yes"}, "1000 over the mean static permittivity": {"r²SCAN+rVV10": 4.4, "PBEsol": 6.8, "LDA": 7.4, "methods_agree_on_the_sign": "yes"}, "the permittivity between fields of ±1 MV/cm normal to the film": {"r²SCAN+rVV10": 4.1, "PBEsol": 2.3, "LDA": 1.3, "methods_agree_on_the_sign": "yes"}, "the gap, in eV": {"r²SCAN+rVV10": -0.05, "PBEsol": 0.18, "LDA": 0.13, "HSE06": 0.04, "dielectric-dependent hybrid": 0.03, "methods_agree_on_the_sign": "no"}}, "r²SCAN+rVV10_structure": {"cell_A": [[4.079, 4.079, 0.0], [4.079, -4.079, 0.0], [-2.04, -2.04, -15.231]], "fractional_positions": {"Ba": "0.2044 0.5000 0.4088; 0.0690 0.5000 0.1380; 0.7044 0.0000 0.4088; 0.2956 0.0000 0.5912; 0.5690 0.0000 0.1380; 0.4310 0.0000 0.8620; 0.7956 0.5000 0.5912; 0.9310 0.5000 0.8620", "Hf": "0.3609 0.5000 0.7219; 0.1391 0.0000 0.2781; 0.8609 0.0000 0.7219; 0.0000 0.0000 0.0000; 0.6391 0.5000 0.2781; 0.5000 0.5000 0.0000", "O": "0.1226 0.2390 0.7232; 0.1006 0.7390 0.7232; 0.2921 0.5000 0.5842; 0.4308 0.5000 0.8617; 0.3994 0.2390 0.2768; 0.6226 0.2610 0.7232; 0.2079 0.0000 0.4158; 0.7921 0.0000 0.5842; 0.0692 0.0000 0.1383; 0.9308 0.0000 0.8617; 0.2282 0.2718 0.0000; 0.3774 0.7390 0.2768; 0.6006 0.7610 0.7232; 0.2718 0.7718 0.0000; 0.8774 0.7610 0.2768; 0.8994 0.2610 0.2768; 0.7079 0.5000 0.4158; 0.5692 0.5000 0.1383; 0.7718 0.7282 0.0000; 0.7282 0.2282 0.0000"}}, "run_times": ["a search with the learned potential PET-MAD, 2 runs (34 atoms): 118 to 170 s each on 16 vCPUs (AMD EPYC, Intel Xeon).", "PBEsol relaxation in VASP, 4 runs (34 atoms): 231 to 1,214 s each on 32 vCPUs (AMD EPYC, Intel Xeon).", "PBEsol forces on displaced atoms in VASP, 5 runs (34 atoms): 946 to 2,954 s each on 32 vCPUs (Intel Xeon).", "r²SCAN+rVV10 relaxation in VASP, 3 runs (34 atoms): 1,062 to 2,381 s each on 32 vCPUs (AMD EPYC, Intel Xeon).", "PBEsol permittivity and Born charges by perturbation theory in VASP, 3 runs (34 atoms): 1,773 to 2,857 s each on 32 vCPUs (AMD EPYC, Intel Xeon).", "r²SCAN+rVV10 forces on displaced atoms in VASP, 11 runs (34 atoms): 519 to 1,913 s each on 32 vCPUs (AMD EPYC, Intel Xeon).", "r²SCAN+rVV10 relaxation under constant forces in VASP, 2 runs (34 atoms): 1,022 to 2,748 s each on 32 vCPUs (AMD EPYC, Intel Xeon).", "r²SCAN+rVV10 levels on a fine mesh in VASP (34 atoms): 392 s on 32 vCPUs (AMD EPYC).", "PBEsol relaxation under constant forces in VASP (34 atoms): 592 s on 32 vCPUs (AMD EPYC).", "PBEsol levels on a fine mesh in VASP, 3 runs (34 atoms): 191 to 360 s each on 32 vCPUs (AMD EPYC).", "LDA relaxation in VASP, 2 runs (34 atoms): 461 to 738 s each on 32 vCPUs (Intel Xeon).", "LDA forces on displaced atoms in VASP, 5 runs (34 atoms): 217 to 1,803 s each on 32 vCPUs (AMD EPYC, Intel Xeon).", "LDA permittivity and Born charges by perturbation theory in VASP (34 atoms): 1,724 s on 32 vCPUs (AMD EPYC).", "LDA relaxation under constant forces in VASP (34 atoms): 473 s on 32 vCPUs (Intel Xeon).", "LDA levels on a fine mesh in VASP (34 atoms): 152 s on 32 vCPUs (Intel Xeon).", "HSE06 single point in VASP, 2 runs (34 atoms): 1,474 to 2,324 s each on 32 vCPUs (AMD EPYC, Intel Xeon).", "dielectric-dependent hybrid single point in VASP (34 atoms): 1,850 s on 32 vCPUs (AMD EPYC)."]}